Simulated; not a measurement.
{"formula": "Zn3BeSe4", "space_group": "I-42m", "property": "effective masses", "method": {"name": "r²SCAN without spin–orbit coupling or phonons, as the bare bands' conductivity masses, averaged over each edge's carriers at 300 K", "program": "The DFT code and BoltzTraP2 26.3.1", "known_error": "In our tests against HSE06 with spin–orbit coupling, r²SCAN's mean masses were 8% off for the electrons of 12 semiconductors and 13% off for the holes of nine, which were mostly too light."}, "notes": ["A carrier's mass is the harmonic mean over directions.", "The distance to the next band is the least at one k-point, among the states within 0.1 eV of the edge.", "Spin–orbit coupling splits a degenerate valence top, and can make the holes' density-of-states mass lighter.", "The remaining notes are on the crystal's structure and ground state.", "The gap in r²SCAN is typically 20 to 30% too narrow, by our tests."], "values": {"electron_mass_mₑ": 0.17, "electron_masses_by_direction_mₑ": {"in the ab plane": 0.17, "along c": 0.18}, "electron_density_of_states_mass_mₑ": 0.16, "effective_density_of_conduction_states_at_300_K_per_cm3": 1.7e+18, "conduction_bottom_at": "Γ", "distance_to_the_next_conduction_band_eV": 0.73, "hole_mass_mₑ": 0.65, "hole_masses_by_direction_mₑ": {"in the ab plane": 0.65, "along c": 0.64}, "hole_density_of_states_mass_mₑ": 1.5, "effective_density_of_valence_states_at_300_K_per_cm3": 4.6e+19, "valence_top_at": "Γ", "distance_to_the_next_valence_band_eV": 0.0}, "structure": {"cell": {"a": 5.542, "c": 11.049}, "sites": [["Zn", "2a", 0, 0, 0], ["Zn", "4d", 0, 0.5, 0.25], ["Be", "2b", 0, 0, 0.5], ["Se", "8i", 0.2342, 0.2342, 0.3815]], "relaxed_in": "r²SCAN", "starting_structure": "a calculated one from the Alexandria database"}, "ground_state": {"method": "r²SCAN", "program": "dft", "energy_above_hull_meV_per_atom": 10, "magnetic_order": "none"}, "notes_on_the_results": {"notes": ["Two bands meet at the valence top."]}, "run_times": {"this_property": ["r²SCAN single point with band energies, 2 runs (8 atoms, 75 k-points): 14 s (bands at 46 k-points) and 19 s (bands at 133 k-points) on 4 vCPUs.", "r²SCAN single point with band energies, 4 runs (8 atoms, 75 k-points): from 10 s (bands at 225 k-points) to 24 s (bands at 320 k-points) on 16 vCPUs, summing to 61 s.", "BoltzTraP2, band interpolation and Boltzmann transport (8 atoms, 4 bands, 634 irreducible k-points): 34 s on 4 vCPUs (AMD EPYC).", "Together these used 21 vCPU-minutes."]}}